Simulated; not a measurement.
{"formula": "C9H10F6O5", "space_group": "P2_1", "property": "band gap", "method": {"name": "HSE06, without phonons or spin–orbit coupling, but for the values that name the coupling", "program": "dft", "known_error": "In our tests on crystals of molecules or rare-gas atoms, HSE06's gap was 2 to 4.6 eV narrower than our G₀W₀'s and 3.8 narrower than one measured band gap, though 0.3 above one edge of absorption."}, "notes": ["HSE06's band edges were sought on its k-mesh, at points where the ground state's bands lie at or near their edges, and where its own levels pointed to a narrower gap. So a place that symmetry doesn't fix is usually taken from those bands, and is only rough.", "Coordinates of k are in the reciprocal axes of the conventional cell."], "structure": {"cell": {"a": 9.43, "b": 6.397, "c": 9.962, "beta": 106.08}, "sites": [["C", "2a", 0.0129, 0, 0.1942], ["C", "2a", 0.0577, 0.2923, 0.7881], ["C", "2a", 0.0832, 0.6403, 0.9145], ["C", "2a", 0.1647, 0.8654, 0.5062], ["C", "2a", 0.1891, 0.031, 0.4047], ["C", "2a", 0.2616, 0.9459, 0.2941], ["C", "2a", 0.3702, 0.2806, 0.2176], ["C", "2a", 0.4034, 0.0659, 0.292], ["C", "2a", 0.4944, 0.9314, 0.2147], ["H", "2a", 0.0197, 0.6897, 0.2842], ["H", "2a", 0.0267, 0.7876, 0.9183], ["H", "2a", 0.0288, 0.7923, 0.6087], ["H", "2a", 0.0936, 0.2133, 0.8887], ["H", "2a", 0.1093, 0.5665, 1.0169], ["H", "2a", 0.1532, 0.3182, 0.7487], ["H", "2a", 0.1866, 0.6706, 0.8895], ["H", "2a", 0.2542, 0.1562, 0.4672], ["H", "2a", 0.2925, 0.7818, 0.3165], ["H", "2a", 0.4199, 0.6501, 0.5594], ["O", "2a", 0.0535, 0.1148, 0.3237], ["O", "2a", 0.0489, 0.9086, 0.5498], ["O", "2a", 0.1515, 0.9688, 0.1654], ["O", "2a", 0.2443, 0.7145, 0.5444], ["O", "2a", 0.4802, 0.0947, 0.4309], ["F", "2a", 0.2654, 0.3847, 0.2591], ["F", "2a", 0.3249, 0.2648, 0.0782], ["F", "2a", 0.4076, 0.8288, 0.1052], ["F", "2a", 0.4107, 0.5468, 0.8329], ["F", "2a", 0.4259, 0.29, 0.6971], ["F", "2a", 0.4911, 0.4002, 0.2505]], "relaxed_in": "r²SCAN+rVV10", "starting_structure": "a measured one from the Crystallography Open Database"}, "values": {"band_gap_eV": 6.6, "gap_type": "indirect", "valence_top_at": "zone-boundary point k = (0, 0, 0.5)", "conduction_bottom_at": "zone-boundary point k = (0.5, 0.5, −0.5)", "least_direct_gap_eV": 6.68, "least_direct_gap_at": "near k = (0.06, 0.42, 0.06)", "band_gap_with_spin_orbit_eV": 6.6}, "ground_state": {"method": "r²SCAN+rVV10", "program": "dft", "energy_above_hull_meV_per_atom": 244, "band_gap_eV": 5.23, "magnetic_order": "none"}, "notes_on_the_results": {"notes": ["Spin–orbit coupling doesn't change the gap in r²SCAN on this structure, and so is taken not to change HSE06's.", "The remaining notes are on the crystal's structure and ground state.", "Its volume ends 6% smaller than in the measured structure from which it began. The calculation leaves out thermal and zero-point expansion."]}, "run_times": {"this_property": ["HSE06 single point with band energies (60 atoms, 12 k-points, bands at 8 k-points): 1.7 min on 16 vCPUs (Intel Xeon).", "r²SCAN single point, 2 runs (60 atoms): 13 s (18 k-points) and 28 s (60 k-points) on 16 vCPUs (Intel Xeon).", "r²SCAN single point with band energies, 3 runs (60 atoms, 18 k-points): from 29 s (bands at 19 k-points) to 48 s (bands at 55 k-points) on 16 vCPUs (Intel Xeon), summing to 2.0 min.", "r²SCAN+SOC single point with band energies (60 atoms, 18 k-points, with a search for the band edges over many further k-points): 5.8 min on 16 vCPUs (Intel Xeon).", "Together these used 2.7 vCPU-hours.", "Of these, the runs added for a study of the band edges with spin–orbit coupling (methods run: r²SCAN, r²SCAN+SOC) used 2.2 vCPU-hours.", "A calculation may also rest on runs that weren't added for it."]}}